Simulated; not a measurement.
{"formula": "Mg2PdBi", "space_group": "P4/mmm", "property": "electric field gradients and quadrupole couplings", "method": {"name": "r²SCAN", "program": "our DFT code", "known_error": "In our tests on 74 crystals, 83 quadrupole couplings of various elements lay typically 10% from the measured ones, and within 25% four times in five, though small ones can be far off."}, "notes": ["The gradients are for atoms at rest. Vzz is the tensor's principal value of largest size. A coupling is the size of eQVzz/h, for the isotope's tabulated quadrupole moment Q (Stone, IAEA, INDC(NDS)-0833, 2021, and for Bi arXiv:2503.19488). The gradients are calculated with harder PAW data than usual, which can change the gradients at elements other than Bi by about a tenth.", "Spin–orbit coupling is left out, which can move the gradients at and beside Bi. In our tests it moved some heavy elements' by next to nothing, and Bi's in Bi₂Se₃ by over half.", "The gradient at Pd is what is left of large parts that cancel. In our repeats of gradients over 0.3 × 10²¹ V/m² that passed our other checks, our DFT code's and VASP's sizes differed by over a quarter at 3 of 36 sites of Pd and 12 of 55 of Pt."], "caution": "Some of these results are doubtful; see the notes after them.", "structure": {"cell": {"a": 3.295, "c": 7.767}, "sites": [["Mg", "2g", 0, 0, 0.1905], ["Pd", "1c", 0.5, 0.5, 0], ["Bi", "1d", 0.5, 0.5, 0.5]], "relaxed_in": "r²SCAN", "starting_structure": "a calculated one from the Alexandria database"}, "values": {"sites": {"Mg": {"Vzz_1e21_V_per_m2": 0.63, "asymmetry": 0.0, "isotope": "25Mg", "quadrupole_coupling_size_MHz": 3.04, "highest_NQR_line_MHz": 0.912}, "Pd": {"Vzz_1e21_V_per_m2": 3.64, "asymmetry": 0.0, "isotope": "105Pd", "quadrupole_coupling_size_MHz": 58.0, "highest_NQR_line_MHz": 17.4}, "Bi": {"Vzz_1e21_V_per_m2": -18.7, "asymmetry": 0.0, "Vzz_axis": "along c", "isotope": "209Bi", "quadrupole_coupling_size_MHz": 191, "highest_NQR_line_MHz": 31.8}}}, "ground_state": {"method": "r²SCAN", "program": "our DFT code", "energy_above_hull_meV_per_atom": 112, "magnetic_order": "none"}, "notes_on_the_results": {"notes": ["By Löwdin's projections, Bi's p orbital along the axis of Vzz holds 1.50 electrons, and the two across it 1.18 each on average. These counts move charge from anions to cations, so they compare only between sites with like neighbours, and to about 0.03 electron. In our tests such counts followed large changes of a gradient, but not always those of about 10%.", "At Mg and Pd, a coarser mesh of k-points may change the gradient by up to a quarter, or by 0.04 × 10²¹ V/m² where it is small."]}, "run_times": {"this_property": ["Our DFT code, r²SCAN single point with electric field gradients (4 atoms, 11,520 k-points, 800 eV cutoff): 29 s on 16 vCPUs (AMD EPYC).", "Our DFT code, r²SCAN single point with electric field gradients (4 atoms, 4,536 k-points, 800 eV cutoff): 58 s on 4 vCPUs (AMD EPYC).", "Our DFT code, r²SCAN single point (4 atoms, 2,352 k-points): 24 s on 4 vCPUs (AMD EPYC).", "Together these used 13 vCPU-minutes."]}}